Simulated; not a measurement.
{"formula": "Sr2Mg4Ge3Si", "space_group": "P-4m2", "property": "plasma frequency and Fermi velocity", "method": {"name": "r²SCAN", "program": "The DFT code and BoltzTraP2 26.3.1", "known_error": "In our tests on 28 metals, its plasma frequencies missed the measured ones by 13% in the median and were mostly too high, most of all in the magnets Fe and FeSn, at 1.7 and 2.6 times the measured."}, "notes": ["BoltzTraP2 interpolated the bands from 10332 irreducible k-points. The sums over the Fermi surface are at 300 K, without spin–orbit coupling. The plasma frequency is Drude's, unscreened. All electrons are taken to have one mean free path λ, which isn't calculated. Correlations that make electrons heavier are left out."], "values": {"plasma_frequency_eV": 4.43, "rms_fermi_velocity_1e5_m_per_s": 8.98, "resistivity_times_mean_free_path_1e-16_ohm_m2": 26.5, "lowest_plasma_frequency_eV": 0.67, "highest_plasma_frequency_eV": 5.41, "resistivity_times_mean_free_path_along_best_axis_1e-16_ohm_m2": 18.0, "resistivity_times_mean_free_path_along_worst_axis_1e-16_ohm_m2": 489}, "structure": {"cell": {"a": 4.528, "c": 11.324}, "sites": [["Sr", "2g", 0, 0.5, 0.2573], ["Mg", "1a", 0, 0, 0], ["Mg", "1b", 0.5, 0.5, 0], ["Mg", "2g", 0, 0.5, 0.6311], ["Ge", "1c", 0.5, 0.5, 0.5], ["Ge", "2g", 0, 0.5, 0.8617], ["Si", "1d", 0, 0, 0.5]], "relaxed_in": "r²SCAN", "starting_structure": "a calculated one from the Alexandria database"}, "ground_state": {"method": "r²SCAN", "program": "dft", "energy_above_hull_meV_per_atom": 58, "magnetic_order": "none"}, "notes_on_the_results": {"notes": ["The plasma frequency is 5.41 eV in the ab plane and 0.67 along c, with a root mean square of 4.43. On their own k-mesh, these sums have 0.22 states per eV and atom at the Fermi level.", "The resistivity times λ is 18.0 × 10⁻¹⁶ Ω m² in the ab plane and 489 along c, with a harmonic mean of 26.5."]}, "run_times": {"this_property": ["r²SCAN single point with band energies (10 atoms, 196 k-points, bands at 42 k-points): 21 s on 4 vCPUs (AMD EPYC).", "r²SCAN single point with band energies, 16 runs (10 atoms, 196 k-points): from 10 s (bands at 320 k-points) to 80 s (bands at 2,583 k-points) on 16 vCPUs (AMD EPYC), summing to 9.4 min.", "BoltzTraP2, band interpolation and Boltzmann transport, 5 runs (10 atoms): from 5 s (5 bands, 42 irreducible k-points) to 20 s (6 bands, 1,440 irreducible k-points) on 4 vCPUs (AMD EPYC), summing to 47 s.", "BoltzTraP2, band interpolation and Boltzmann transport, 2 runs (10 atoms, 6 bands): 84 s (3,759 irreducible k-points) and 7.7 min (10,332 irreducible k-points) on 32 vCPUs (AMD EPYC).", "Together these used 7.4 vCPU-hours."]}}